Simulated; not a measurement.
{"formula": "SnVO(PO4)", "space_group": "P-1", "property": "orbital make-up of the electronic states", "method": {"name": "r²SCAN+U (U = 1 eV on V), with Löwdin's projections of the states", "program": "our DFT code", "known_error": "In our tests on eleven compounds of Cr to Ni, VASP's U, which acts on other orbitals than our DFT code's, gave the d states 1 to 9 points more of the valence edge, in one made the lowest empty state another band's, and moved the d states' centre up by up to 0.4 eV and the anion's p down by up to 0.6 in the five where those were compared, while another choice of orbitals often changes a share by 10 to 60% of itself."}, "notes": ["Our DFT code projects the states on free atoms' orbitals, made orthogonal by Löwdin's method, and our own script averages over energy, so counts and shares are approximate.", "A shell's centre is the mean energy of the middle 80% of its filled states, over all its element's atoms, and its marks are the means around their 10% and 90% points. Its count includes its share of the bonds, so a formally empty shell has one too.", "What a shell has below the lowest energy that is counted, as in the 2s bands of N, O and F, is left out, so its count can be short.", "Energies are from the valence-band top, and states are counted down to −12 eV, or −17 for Sn 5s. A shell may have gaps between its marks, so its centre is a mean and needn't be a level. Weight in a distant band can pull a mark far out, and the centre too.", "The U lowers the filled states of the shell that it acts on and raises the empty ones, so these figures depend on its size.", "The shares of the highest filled and the lowest empty state are means over any states that are degenerate with them. Those within 0.3 eV can differ, since a flatter band nearby can outweigh that state.", "The rest of the states lies in shells that aren't named, such as most elements' outer s, or in no orbital, as between the atoms. Most metals' empty p shells aren't projected on, so their neighbours' counts and shares take in part of that weight.", "These states are calculated without spin–orbit coupling, which would split Sn 5p.", "The remaining notes are on the crystal's structure and ground state.", "In our tests on oxides, the gap in r²SCAN with a U missed measured ones by 0.5 eV on average, and was about as often too wide as too narrow.", "r²SCAN+U can choose the wrong magnetic order, or give one to a crystal that really has none."], "caution": "The crystal's structure or ground state is in some doubt; see the notes after the results.", "values": {"filled_shells": {"Sn 5s": {"electrons_per_atom": 1.7, "centre_eV": -4.58, "lower_mark_eV": -8.6, "upper_mark_eV": -0.4}, "Sn 5p": {"electrons_per_atom": 1.1, "centre_eV": -4.67, "lower_mark_eV": -7.9, "upper_mark_eV": -1.6}, "V 3d": {"electrons_per_atom": 3.1, "centre_eV": -2.69, "lower_mark_eV": -7.0, "upper_mark_eV": -0.6}, "P 3p": {"electrons_per_atom": 1.0, "centre_eV": -7.34, "lower_mark_eV": -8.3, "upper_mark_eV": -4.6}, "O 2p": {"electrons_per_atom": 5.0, "centre_eV": -4.99, "lower_mark_eV": -8.3, "upper_mark_eV": -2.8}}, "shares_within_0.3_eV_of_the_valence_band_top_percent": {"O 2p": 32, "Sn 5s": 30, "V 3d": 29, "Sn 5p": 6, "the rest": 3}, "shares_within_0.3_eV_of_the_conduction_band_bottom_percent": {"V 3d": 86, "O 2p": 10, "Sn 5p": 1, "the rest": 2}, "shares_of_the_highest_filled_state_percent": {"Sn 5s": 36, "O 2p": 33, "V 3d": 23, "Sn 5p": 6, "the rest": 2}, "shares_of_the_lowest_empty_state_percent": {"V 3d": 86, "O 2p": 8, "Sn 5p": 3, "P 3p": 1, "the rest": 2}}, "structure": {"cell": {"a": 5.269, "b": 6.575, "c": 6.868, "alpha": 112.88, "beta": 107.64, "gamma": 95.55}, "sites": [["Sn", "2i", 0.099, 0.2779, 0.0305], ["V", "2i", 0.3414, 0.8649, 0.741], ["P", "2i", 0.3249, 0.3074, 0.6037], ["O", "2i", 0.0695, 0.2632, 0.3957], ["O", "2i", 0.2635, 0.1661, 0.7259], ["O", "2i", 0.2774, 1.0031, 0.0377], ["O", "2i", 0.4079, 0.5639, 0.771], ["O", "2i", 0.4353, 0.7575, 0.4695]], "relaxed_in": "r²SCAN+U (U = 1 eV on V)", "starting_structure": "a calculated one from the Materials Project"}, "ground_state": {"method": "r²SCAN+U", "program": "our DFT code", "energy_above_hull_meV_per_atom": 0, "magnetic_order": "antiferromagnetic", "kind_of_order_is_decided_in_this_method": false}, "notes_on_the_results": {"notes": ["The remaining notes are on the crystal's structure and ground state.", "The magnetic order is undecided, since the lowest states are too close to rank with confidence.", "The gap depends on the order: in r²SCAN+U and on the same k-points, another state, with a net moment of 2.0 μB per formula unit, has a gap that is 0.32 eV narrower.", "The electrons with a U may settle in several states, and this is the lowest that a search found in this cell."]}, "run_times": {"this_property": ["Our DFT code, r²SCAN+U single point with density of states (16 atoms, 5×5×5 k-mesh, 1,200-point k-mesh for the density of states, spin-polarised): 4.2 min on 16 vCPUs (AMD EPYC)."]}}